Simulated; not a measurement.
{"title": "Diffusion of Bi through hexagonal NbN, by Nb vacancies", "series": ["Bi in conducting nitrides, on a metal's site", "Guests in hexagonal NbN, on the Nb site"], "method": "Plane-wave PAW DFT in our DFT code, in a neutral periodic cell of the ideal crystal, of fixed size, at 0 K, with no zero-point energy or spin–orbit coupling. The learned potential PET-OMat-S 1.0 proposed starting structures, and gives none of the values. r²SCAN relaxed them with quicker settings: a 2×2×2 k-mesh, a smearing of 0.2 eV, coarser grids, larger cores for a host's late metals, and plane waves that fade out around 390 eV. r²SCAN's energies are single points at those structures, on a 6×6×6 mesh (interpolated from a coarser one) with that cutoff at 510 eV and a search for lower electronic and magnetic states, and are extrapolated from a smearing of 0.1 eV to none. PBEsol, RPBE and optB86b-vdW gave single points on the coarse mesh, with spin only where r²SCAN has moments and with those structures stretched to each one's own lattice, and take r²SCAN's correction for the mesh.", "search": "The potential found 10 forms and tried 42 paths between them. r²SCAN then made 9 relaxations, screened the saddles that could matter by single points, and made 6 climbing-image elastic bands, from bent starts. No saddle's vibrations were calculated. The search allows one vacancy, within 5.2 Å of the guest, and at most one host atom on a wrong site, so it leaves out clusters of vacancies. This is diffusion through the perfect lattice, while in a real film grain boundaries are often much faster.", "definitions": "The migration barrier is the highest saddle of the lowest path found on which the guest can travel without end, over the defect's lowest form. The pair has to travel as a whole, so the vacancy must also get round the guest, or leave it and come back. A binding energy is positive where the two attract. The activation energies are the highest saddle over the lone guest on its site, with and without the cost of making the vacancy, and hold at low temperature while few guests are paired. But where a vacancy costs less than the binding energy, most guests on these sites are paired in equilibrium, so the one with equilibrium vacancies counts from the pair, and equals the migration barrier. Clusters aren't allowed for. A guest that prefers another sort of site has to pay that difference too. A removed host atom goes to a reservoir at either of two limits. Each is where the host meets that pure element (body-centred cubic Nb; N₂ gas) or, if that comes first, where the other element's vacancies cost nothing. Each method has its own limits, which are named as in r²SCAN. These are outer bounds, which ignore antisites, the host's other compounds and any that the guest would form. A relaxation volume is by how much the defect would swell the crystal at a fixed shape (which the bulk modulus also assumes), and directions are on the conventional cell's three axes.", "known_errors": "Against measurements, the main method's activation energies with equilibrium vacancies, taken at a pure element's chemical potential or midway between the two and not at these records' narrower limits, were 51% off on average (2.25 eV, and at worst 101% too high, for Mo in MoSi₂) for 10 cases in TiC, ZrC, NbC, NiAl, MoSi₂, TiSi₂, CoSi₂ and TiN, and 9 were too high. That misses our mark for the values. The other functionals erred alike. The cell's size and the search's limits explain a part. The rest, which wasn't tested, is probably that real samples are off stoichiometry, and diffuse by clusters of defects or along boundaries. So diffusion in a real film may be many decades faster. The barrier wasn't checked apart from the other terms. In tests, a final mesh 1.6 times as dense moved 9 barriers by 0.01 eV on average (0.4% of their size, and 0.03 eV at most), and 21 vacancies' formation energies by 0.03 eV on average (1.4% of their size, and 0.13 eV at most). Cells of twice the size moved 14 barriers by 0.09 eV on average (3.0% of their size, and 0.39 eV at most), and 12 vacancies' formation energies by 0.07 eV on average (2.3% of their size, and 0.29 eV at most). VASP in our DFT code's place moved 7 barriers by 0.01 eV on average (0.3% of their size, and 0.02 eV at most), and 4 vacancies' formation energies by 0.01 eV on average (0.3% of their size, and 0.02 eV at most). The search can miss a lower path or form. Of 53 routes that a test searched again, twice as hard and with other potentials, 4 ended with a saddle or a resting form over 0.1 eV lower, and 2 with one that much higher, by up to 23% of the barrier. Binding energies are less sure in proportion. The denser mesh moved 7 of them by 0.03 eV on average (9% of their size, and 0.06 eV at most), and the larger cells moved 10 by 0.04 eV (10%, and 0.14 eV at most).", "host": {"name": "hexagonal NbN", "structure": "WC type", "space_group": "P-6m2 (187)", "r²SCAN lattice constants, Å": [2.953, 2.953, 2.876], "r²SCAN bulk modulus, GPa": 332, "supercell": "128 sites, at least 11.5 Å from their images", "formation energy, eV per atom": {"r²SCAN": -1.33, "PBEsol": -1.33, "RPBE": -0.95, "optB86b-vdW": -1.34}, "r²SCAN mean Bader charges, e": {"Nb": 1.59, "N": -1.59}, "r²SCAN chemical potentials, in eV from the pure elements'": {"Nb-rich": {"Nb": 0.0, "N": -2.66}, "N-rich": {"Nb": -2.66, "N": 0.0}}}, "values": {"migration barrier, eV": {"r²SCAN": 3.15, "PBEsol": 3.2, "RPBE": 3.0, "optB86b-vdW": 3.12}, "vacancy's formation energy, eV": {"against pure Nb": {"r²SCAN": 3.69, "PBEsol": 3.69, "RPBE": 3.07, "optB86b-vdW": 3.71}, "Nb-rich": {"r²SCAN": 3.69, "PBEsol": 3.69, "RPBE": 3.07, "optB86b-vdW": 3.71}, "N-rich": {"r²SCAN": 1.03, "PBEsol": 1.03, "RPBE": 1.17, "optB86b-vdW": 1.04}}, "activation energy with equilibrium vacancies, eV": {"Nb-rich": {"r²SCAN": 6.22, "PBEsol": 6.26, "RPBE": 5.44, "optB86b-vdW": 6.21}, "N-rich": {"r²SCAN": 3.56, "PBEsol": 3.6, "RPBE": 3.53, "optB86b-vdW": 3.54}}, "binding energy of the lowest pair, eV": {"r²SCAN": 0.62, "PBEsol": 0.63, "RPBE": 0.64, "optB86b-vdW": 0.62}, "activation energy at a fixed concentration of vacancies, eV": {"r²SCAN": 2.53, "PBEsol": 2.57, "RPBE": 2.36, "optB86b-vdW": 2.5}, "r²SCAN binding energy of a pair 5.11 Å apart, partly with the quicker settings, eV": -0.07, "the path's highest hop that moves the guest": {"in which": "the guest moves 2.62 Å", "its top over the lowest pair, eV": {"r²SCAN": 1.69, "PBEsol": 1.77, "RPBE": 1.67, "optB86b-vdW": 1.7}}, "directions": "That barrier is for travel within the (0 0 1) plane or any equivalent. A vacancy that goes further than 5.2 Å from the guest wasn't tried, and might open more directions at that barrier.", "migration barrier in all three dimensions (an upper bound), eV": {"r²SCAN": 3.53, "PBEsol": 3.53, "RPBE": 3.32, "optB86b-vdW": 3.45}, "agreement": "r²SCAN, PBEsol, RPBE and optB86b-vdW put the migration barrier from 3.00 to 3.20 eV, a spread of 6% of r²SCAN's value."}, "rates": {"about": "Each is log₁₀ of a rate in s⁻¹, as ν exp(−E/kT) with that functional's energy. ν is 4.3 THz, the frequency in a sine-shaped well of the limiting hop's r²SCAN height, length and mass. That leaves out the entropy and the number of equivalent hops, which can add two or more decades, and an error of 0.1 eV is 0.75 decades at 400 °C.", "one pair's passages over the highest saddle": {"100 °C": {"r²SCAN": -30.0, "PBEsol": -30.6, "RPBE": -27.9, "optB86b-vdW": -29.5}, "400 °C": {"r²SCAN": -11.0, "PBEsol": -11.4, "RPBE": -9.8, "optB86b-vdW": -10.7}, "800 °C": {"r²SCAN": -2.2, "PBEsol": -2.4, "RPBE": -1.5, "optB86b-vdW": -2.0}}}, "the lowest form, in r²SCAN": {"form": "The guest is on a site of Nb, 0.25 Å from its centre. Empty site: Nb (2.6 Å from the guest).", "guest's nearest atoms' distances, Å": {"N": [2.36, 2.36, 2.36, 2.55, 2.55, 2.55], "Nb": [2.98, 2.98, 2.98, 2.98, 2.98, 2.98]}, "guest's Bader charge, e": 1.01, "guest's Bader volume, Å³": 17.2, "guest's moment, μB": 0.0, "relaxation volume, Å³": 4.4, "atoms around the guest (x y z from it, Å)": "N -1.72 -0.99 1.26; N 1.72 -0.99 1.26; N 0.00 1.99 1.26; N 1.57 -0.91 -1.80; N -1.57 -0.91 -1.80; N 0.00 1.81 -1.80; Nb -2.97 -0.01 -0.25; Nb 1.50 -2.57 -0.25; Nb -1.47 2.58 -0.25; Nb -1.50 -2.57 -0.25; Nb 2.97 -0.01 -0.25; Nb 1.47 2.58 -0.25; Nb 0.00 0.00 -3.15"}, "the highest saddle, in r²SCAN": {"on a hop in which": "an atom of Nb moves 2.85 Å", "that atom's nearest atoms' distances, Å": {"N": [1.99, 1.99, 2.43, 2.43, 2.5, 2.5], "Nb": [2.5]}, "guest's nearest atoms' distances, Å": {"N": [2.3, 2.3, 2.46, 2.46, 2.51, 2.51], "Nb": [2.85, 2.89, 2.93, 2.93]}, "guest's Bader charge, e": 1.05, "guest's Bader volume, Å³": 16.7, "guest's moment, μB": -0.01, "relaxation volume, Å³": 6.9, "atoms around the guest (x y z from it, Å)": "N -0.17 1.58 -1.66; N -0.17 1.58 1.66; N 1.50 -1.15 -1.58; N 1.50 -1.15 1.58; N -1.64 -1.08 -1.57; N -1.64 -1.08 1.57; Nb -1.57 2.38 0.00; Nb 2.88 -0.25 0.00; Nb -0.09 -0.21 -2.92; Nb -0.09 -0.21 2.92; Nb -3.04 -0.18 0.00; Nb -1.53 -2.69 0.00; Nb 1.40 -2.78 0.00"}, "path": {"about": "Energies here are r²SCAN's with the quicker settings, over form A, which is the lowest with the final ones. These hops can be repeated without end, and each round advances the guest by 2.56 Å along [1 2 0] on average.", "forms": {"A": {"energy, eV": 0.0, "form": "The guest is on a site of Nb, 0.25 Å from its centre. Empty site: Nb (2.6 Å from the guest)."}, "B": {"energy, eV": 0.24, "form": "The guest is on a site of Nb, 0.17 Å from its centre. Empty site: Nb (2.8 Å from the guest)."}, "C": {"energy, eV": 0.69, "form": "The guest is on a site of Nb, 0.0 Å from its centre. Empty site: Nb (5.1 Å from the guest)."}}, "hops": [{"from": "B", "to": "C", "in which": "an atom of Nb moves 2.85 Å", "top, eV": 3.17}, {"from": "C", "to": "B", "in which": "an atom of Nb moves 2.85 Å", "top, eV": 3.17}, {"from": "B", "to": "B", "in which": "the guest moves 2.62 Å", "top, eV": 1.7}, {"from": "B", "to": "B", "in which": "an atom of Nb moves 2.92 Å", "top, eV": 2.86}]}, "run_times": ["r²SCAN relaxation of the perfect supercell, in our DFT code (128 atoms): 78 s on 16 vCPUs (AMD EPYC).", "r²SCAN single points at the full cutoff, on the fine mesh with a search for lower electronic states, and on the coarse mesh, in our DFT code, 2 runs (127 to 128 atoms): 542 to 914 s each on 16 vCPUs (AMD EPYC).", "single points in PBEsol, RPBE, optB86b-vdW, in our DFT code, 2 runs (127 to 128 atoms): 111 to 141 s each on 8 vCPUs (AMD EPYC).", "relaxations of a reference crystal or molecule in each functional, in our DFT code, 8 runs (1 to 6 atoms): 7 to 62 s each on 8 vCPUs (AMD EPYC).", "a search for forms and paths with the learned potential PET-OMat-S 1.0, which only proposes structures (127 atoms): 693 s on 8 vCPUs (AMD EPYC).", "a stretch of the search for the lowest path, which is many r²SCAN relaxations and elastic bands, in our DFT code (127 atoms): 172 s on one H100.", "r²SCAN single points at the full cutoff, on the fine mesh with a search for lower electronic states, and on the coarse mesh, in our DFT code, 5 runs (127 to 128 atoms): 34 to 99 s each on one H100.", "single points in PBEsol, RPBE, optB86b-vdW, in our DFT code, 2 runs (127 to 128 atoms): 12 to 98 s each on one H100.", "a search for single sites' forms with the learned potential PET-OMat-S 1.0, which only proposes structures, 2 runs (127 to 128 atoms): 49 to 329 s each on 4 vCPUs (AMD EPYC, Intel Xeon).", "r²SCAN relaxations of one site, in our DFT code, 2 runs (127 to 128 atoms): 75 to 106 s each on 8 vCPUs (AMD EPYC, AMD EPYC 9755)."]}